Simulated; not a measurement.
{"formula": "Zr4Ru5Sn", "space_group": "P4/mmm", "property": "optical response and colour of a metal", "method": {"name": "r²SCAN", "program": "dft", "known_error": "In our tests on 21 metals, its reflectance near 633 nm missed the measured one by 4 percentage points in the median, but by 19 to 28 in copper, TiN and AuAl₂, and in an earlier test by 38 in VN."}, "notes": ["The spectrum is that of independent particles, without local fields or spin–orbit coupling. The free electrons' damping isn't calculated, but taken as 0.1 eV. The transitions between bands are smeared by 0.1 eV, and their lifetimes, which would smooth peaks and dips, are left out.", "A reflectance is a flat surface's at normal incidence, and the colour is that of its mirror reflection in daylight. They and ε are means over polarisations. The film is free-standing and has that mean ε, and the sunlight is AM1.5G. The sphere is far smaller than the wavelength, and a value for a range is a mean over photon energy. The dip is the lowest clear local minimum from 390 to 750 nm, and its place is only rough.", "The lowest plasmon is taken as the first energy at which ε₁ rises through zero with an ε₂ under 2, or under 5 if that zero is sharp. The strongest peak of energy loss can lie far higher. Over 8 eV ε₁ often grazes zero, so the plasmon can be many eV wide, and another zero could have counted. Its energy hasn't been tested against measurement."], "values": {"unscreened_plasma_energy_of_free_electrons_eV": 3.19, "least_unscreened_plasma_energy_over_polarisations_eV": 1.11, "polarisation_of_plasmon_and_onset": "across c", "lowest_plasmon_eV": 12.74, "interband_onset_eV": null, "reflectance_percent": {"450 nm": 50, "550 nm": 49, "633 nm": 50, "650 nm": 51}, "permittivity_at_633_nm": {"ε1": 8.3, "ε2": 21}, "dip_in_reflectance": {"wavelength_nm": 570, "reflectance_percent": 48}, "interband_ε2": {"0.5 eV": 31, "0.75 eV": 43, "1 eV": 31, "1.25 eV": 27, "1.5 eV": 27, "2 eV": 20, "3 eV": 22, "5 eV": 15}, "colour_CIELAB": {"L*": 76, "a*": 0, "b*": -2, "C*": 2}, "sunlight_absorbed_by_an_opaque_piece_percent": 46, "daylight_through_a_10_nm_film_percent": 21, "width_of_hyperbolic_range_eV": 0.07, "absorption_of_a_small_sphere_in_water_um2_per_um3": {"400 to 700 nm": 9.1, "700 to 1350 nm": 4.1}, "mean_interband_ε2_from_800_to_2500_nm": 33}, "structure": {"cell": {"a": 3.26, "c": 16.122}, "sites": [["Zr", "2g", 0, 0, 0.1007], ["Zr", "2g", 0, 0, 0.3034], ["Ru", "1c", 0.5, 0.5, 0], ["Ru", "2h", 0.5, 0.5, 0.2019], ["Ru", "2h", 0.5, 0.5, 0.4022], ["Sn", "1b", 0, 0, 0.5]], "relaxed_in": "r²SCAN", "starting_structure": "a calculated one from the Alexandria database"}, "ground_state": {"method": "r²SCAN", "program": "dft", "energy_above_hull_meV_per_atom": 71, "magnetic_order": "none"}, "notes_on_the_results": {"notes": ["The free electrons' plasma energy is 3.19 eV (3.8 across c and 1.1 along c). The plasmon is given for light polarised across c, where the crystal conducts best. That polarisation's ε₁ first rises through zero at 0.66 eV, but with an ε₂ of 38 that is too damped to count as a plasmon. The lowest zero that is sharp, or has little loss, is the plasmon at 12.74 eV.", "Up to 8 eV, the mean ε₂ of the transitions between bands has a local peak of 44 at 0.7 eV. For light polarised across c, the ε₂ of the transitions between bands is already over 1 at 0.3 eV, the lowest energy that is looked at, so no onset is given. A clear window, in which it stays under 1 just above the plasmon, is looked for only where the plasmon lies under 5 eV.", "The absorption of a small sphere of it in water has no strong, clear peak between 0.5 and 5 eV, but rises to 37 μm² per μm³ by 5 eV. The sphere's plasmon needs ε₁ near −3.5 and a small ε₂.", "From 0.3 eV, the lowest energy that is looked at, to 0.37 eV the crystal is hyperbolic: ε₁ is negative for one polarisation and positive for another, and in both larger in size than ε₂. The loss matters least at 0.30 eV, where ε is −102 + 73i across c and 55 + 38i along c. Its upper end is set by the negative ε₁, and just beyond it ε is −50 + 50i across c."]}, "run_times": {"this_property": ["r²SCAN single point with independent-particle optics (10 atoms, 507 k-points, 168 bands, k·p interpolation between the k-points): 3.1 min on 4 vCPUs (Intel Xeon)."]}}